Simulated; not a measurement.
{"formula": "K3NpO4(O2)", "space_group": "P2_1/c", "property": "orbital make-up of the electronic states", "method": {"name": "r²SCAN, with Löwdin's projections of the states", "program": "our DFT code", "known_error": "In our tests on 61 crystals, our DFT code and VASP agreed within 0.05 eV on a centre and 1 point on a share nine times in ten, but another choice of orbitals often changes a share by 10 to 60% of itself, and typically moves a centre by 0.1 eV, or by 0.3 for an early metal's d and 0.7 for a metal's p."}, "notes": ["Our DFT code projects the states on free atoms' orbitals, made orthogonal by Löwdin's method, and our own script averages over energy, so counts and shares are approximate.", "A shell's centre is the mean energy of the middle 80% of its filled states, over all its element's atoms, and its marks are the means around their 10% and 90% points. Its count includes its share of the bonds, so a formally empty shell has one too.", "What a shell has below the lowest energy that is counted, as in the 2s bands of N, O and F, is left out, so its count can be short.", "Energies are from the valence-band top, and states are counted down to −12 eV, or −17 for K 3p. A shell may have gaps between its marks, so its centre is a mean and needn't be a level. Weight in a distant band can pull a mark far out, and the centre too.", "In reality the 5f states of Np are much changed by spin–orbit coupling and by correlation, which are left out, so their figures are only a rough guide.", "The shares of the highest filled and the lowest empty state are means over any states that are degenerate with them. Those within 0.3 eV can differ, since a flatter band nearby can outweigh that state.", "The rest of the states lies in shells that aren't named, such as most elements' outer s, or in no orbital, as between the atoms. Most metals' empty p shells aren't projected on, so their neighbours' counts and shares take in part of that weight.", "The d shell of Np is wide enough to take in part of the neighbours' states, so its weight in the filled states can be too high.", "The remaining notes are on the crystal's structure and ground state.", "Where empty 5f levels set the gap, that in r²SCAN can be far narrower than a hybrid functional's, and we haven't tested it against measurement."], "structure": {"cell": {"a": 5.374, "b": 6.542, "c": 10.989, "beta": 118.33}, "sites": [["K", "2a", 0, 0, 0], ["K", "4e", 0.2683, 0.0434, 0.7645], ["Np", "2d", 0.5, 0, 0.5], ["O", "4e", 0.0861, 0.5884, 0.0046], ["O", "4e", 0.2913, 0.0309, 0.3012], ["O", "4e", 0.4731, 0.2162, 0.0194]], "relaxed_in": "r²SCAN", "starting_structure": "a calculated one from the Alexandria database"}, "values": {"filled_shells": {"K 3p": {"electrons_per_atom": 6.0, "centre_eV": -12.6, "lower_mark_eV": -13.0, "upper_mark_eV": -12.3}, "Np 6d": {"electrons_per_atom": 1.7, "centre_eV": -3.84, "lower_mark_eV": -5.0, "upper_mark_eV": -2.8}, "Np 5f": {"electrons_per_atom": 3.6, "centre_eV": -2.45, "lower_mark_eV": -3.6, "upper_mark_eV": -1.0}, "O 2p": {"electrons_per_atom": 4.5, "centre_eV": -2.89, "lower_mark_eV": -4.8, "upper_mark_eV": -0.6}}, "shares_within_0.3_eV_of_the_valence_band_top_percent": {"O 2p": 90, "Np 5f": 5, "Np 6d": 1, "the rest": 4}, "shares_within_0.3_eV_of_the_conduction_band_bottom_percent": {"Np 5f": 98, "O 2p": 2}, "shares_of_the_highest_filled_state_percent": {"O 2p": 85, "Np 5f": 10, "the rest": 5}, "shares_of_the_lowest_empty_state_percent": {"Np 5f": 100}}, "ground_state": {"method": "r²SCAN", "program": "our DFT code", "energy_above_hull_meV_per_atom": 40, "magnetic_order": "none"}, "notes_on_the_results": {"notes": ["The highest energy at which K 3p holds most of the states is −12.20 eV, and the next band begins 6.10 eV above that."]}, "run_times": {"this_property": ["Our DFT code, r²SCAN single point with density of states (20 atoms, 90 k-points, 594-point k-mesh for the density of states): 39 s on 16 vCPUs (AMD EPYC)."]}}